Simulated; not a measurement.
{"series": "Ca in place of Al at the dislocations of AlN", "what_changes": "the dislocation", "about": "These values are gathered from the members' own records, and the series may have further members that aren't given here. A pair of members is compared in the methods that have both. The methods disagree on it if two put it in opposite orders, each by more than any stated margin, and it's otherwise too close to tell if one is within that margin. Signs are counted likewise. A percentage is null where the mean size is within the margin. Agreement between methods doesn't show that they're right.", "quantities": [{"quantity": "the binding energy at the best place found, with the Fermi level at mid-gap unless a note says otherwise, in eV (positive for attraction)", "methods_and_checks": ["Plane-wave PAW DFT, on periodic arrays of dislocations 1 to 4 nm apart. r²SCAN relaxed the structures, and the other methods are single points. This kind of calculation missed its small check against measurements. In Si, r²SCAN binds neutral O 44% and neutral B 90% more strongly than measured, and neutral Au 53% more weakly, though measurements average over sites. A weaker check of sites, mostly against images of nitride alloys, passed with 9 of 10: in eight cases in GaN, AlN and diamond (four from one experiment) r²SCAN puts the solute on the observed side of the core, as its size alone would, and in GaN it picks the dislocation that gathers more Al, but not the one that gathers more Mg. Binding energies in other hosts, and the charge levels, are unchecked."], "members": [{"member": "perfect basal screw dislocation (shuffle set)", "note": "Its charge is −1 at the core and −1 in the perfect crystal.", "r²SCAN": 2.09, "HSE06": 2.04, "dielectric-dependent r²SCAN hybrid": 2.16}, {"member": "threading edge (a-type) dislocation (4 ring)", "note": "Its charge is −1 at the core and −1 in the perfect crystal. Its record lists doubts.", "r²SCAN": 3.66, "HSE06": 3.61, "dielectric-dependent r²SCAN hybrid": 3.94}, {"member": "threading screw (c-type) dislocation", "note": "Its charge is −1 at the core and −1 in the perfect crystal.", "r²SCAN": 4.21, "HSE06": 4.19, "dielectric-dependent r²SCAN hybrid": 4.36}, {"member": "threading mixed (a+c) dislocation", "note": "Its charge is −1 at the core and −1 in the perfect crystal. Its record lists doubts.", "r²SCAN": 2.92, "HSE06": 2.9, "dielectric-dependent r²SCAN hybrid": 3.11}], "agreement": {"margin": 0.03, "all methods": {"on_each_member's_sign": {"agree": 4, "disagree": 0}, "on_each_pair's_order": {"agree": 6, "disagree": 0}}, "HSE06 against r²SCAN": {"on_each_member's_sign": {"agree": 4, "disagree": 0}, "on_each_pair's_order": {"agree": 6, "disagree": 0}, "mean_difference": -0.035, "mean_absolute_difference_as_percent_of_the_mean_size": 1.1, "mean_absolute_difference_in_changes_between_members_as_percent_of_their_mean_size": 1.7}, "dielectric-dependent r²SCAN hybrid against r²SCAN": {"on_each_member's_sign": {"agree": 4, "disagree": 0}, "on_each_pair's_order": {"agree": 6, "disagree": 0}, "mean_difference": 0.173, "mean_absolute_difference_as_percent_of_the_mean_size": 5.4, "mean_absolute_difference_in_changes_between_members_as_percent_of_their_mean_size": 9.4}}}]}